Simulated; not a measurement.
{"material": "amorphous Si₈₈Zr₁₂ oxynitride with 83% N", "nominal_atomic_percent": {"N": 48.61, "O": 9.96, "Si": 36.46, "Zr": 4.97}, "how_its_cells_were_made": "The learned potential PET-MAD-S 1.6 cooled 6 melts of about 99 atoms (starting temperature 3500 to 4200 K) at 77 to 92 K/ps, with its pressure corrected to DFT's, to 45% of their starting temperature, and then to 300 K in a few ps. VASP, in r²SCAN+rVV10 without spin, then relaxed each glass's atoms and volume at 0 K. Springs kept the hot anions from pairing. So fast a quench leaves more disorder than a real glass has, and the composition may really crystallise or unmix.", "cell": "Number 1 of 6. One cell's values scatter about the glass's.", "atoms_in_the_cell": {"N": 48, "O": 10, "Si": 36, "Zr": 5}, "structure": {"method": "A learned potential's quench, last relaxed in r²SCAN+rVV10 by our DFT code.", "cubic_cell_side_angstrom": 10.489, "positions_angstrom": {"N": [[2.71, 9.13, 10.29], [6.84, 9.84, 8.89], [8.9, 1.0, 8.24], [0.35, 0.19, 9.65], [7.08, 0.34, 2.9], [10.21, 2.77, 10.18], [7.3, 8.74, 1.17], [2.17, 6.08, 4.0], [2.28, 4.1, 9.48], [1.38, 7.15, 6.4], [3.84, 2.99, 7.73], [4.7, 2.81, 5.0], [8.05, 0.93, 0.38], [10.43, 8.69, 1.2], [0.93, 0.12, 2.93], [3.64, 8.47, 7.72], [9.31, 2.09, 2.6], [5.83, 5.32, 3.6], [8.45, 4.47, 3.22], [7.91, 6.53, 5.05], [10.19, 2.37, 4.92], [1.28, 5.83, 1.25], [6.71, 4.49, 6.21], [0.59, 7.89, 9.15], [8.38, 7.43, 10.05], [4.02, 6.18, 1.71], [5.31, 10.35, 0.68], [7.91, 4.22, 9.29], [10.36, 5.36, 9.69], [9.88, 3.85, 7.31], [6.22, 1.62, 7.1], [2.7, 1.22, 0.73], [1.06, 1.66, 7.48], [5.23, 8.37, 2.92], [7.36, 2.24, 4.69], [3.11, 6.43, 9.69], [3.73, 0.63, 8.79], [7.96, 10.21, 5.92], [2.4, 8.29, 2.56], [1.85, 3.74, 5.7], [3.76, 0.27, 3.16], [3.03, 1.17, 5.7], [5.3, 7.59, 9.92], [0.53, 9.61, 6.99], [10.28, 5.61, 4.87], [5.11, 4.62, 9.83], [6.93, 3.21, 1.41], [5.88, 2.06, 9.64]], "O": [[3.27, 8.9, 5.07], [0.6, 4.13, 2.98], [9.43, 7.06, 7.59], [5.53, 0.14, 4.96], [5.35, 6.97, 5.54], [9.05, 6.71, 2.31], [0.14, 8.16, 3.99], [3.83, 5.46, 7.35], [1.85, 2.27, 3.13], [6.53, 5.95, 1.43]], "Si": [[10.45, 0.41, 7.88], [6.53, 0.54, 10.11], [6.14, 9.61, 2.05], [6.86, 4.58, 2.42], [0.94, 9.15, 10.26], [5.41, 6.65, 2.56], [7.12, 0.44, 4.68], [0.8, 8.95, 2.69], [6.86, 8.38, 9.95], [8.76, 2.9, 4.06], [2.42, 0.95, 2.36], [0.32, 1.63, 3.45], [0.89, 6.98, 4.84], [3.77, 4.49, 8.65], [3.71, 0.07, 10.46], [1.66, 5.57, 10.1], [9.71, 6.87, 9.25], [3.66, 8.01, 9.33], [0.43, 8.01, 7.43], [2.45, 6.55, 2.3], [4.31, 1.11, 4.59], [7.78, 1.62, 1.9], [9.4, 1.22, 9.91], [7.48, 0.32, 7.4], [1.25, 4.64, 4.37], [4.94, 1.77, 8.24], [3.31, 2.84, 6.06], [0.47, 2.88, 6.41], [4.63, 6.09, 0.07], [6.34, 5.8, 5.14], [8.82, 7.96, 1.17], [9.53, 3.9, 9.03], [6.24, 2.87, 5.84], [3.68, 9.05, 3.49], [8.93, 6.02, 3.85], [6.53, 3.59, 10.09]], "Zr": [[10.07, 4.43, 1.39], [1.98, 2.11, 9.39], [8.57, 5.33, 6.68], [2.65, 10.14, 6.95], [3.55, 7.07, 6.3]]}}, "density": {"method": "The volume that VASP's r²SCAN+rVV10 gave after the learned potential's quench.", "known_error": "It was 4% from the measured density (root mean square) in 45 oxide glasses and dense films.", "g_per_cm3": 3.31}, "thermal_conductivity": {"method": "Calculated by the harmonic theory of Allen and Feldman, in r²SCAN+rVV10 without spin, by our plane-wave PAW DFT code. That relaxed the cell's atoms again at its volume, to 0.003 eV/Å, and found its force constants by perturbation theory, at 500 eV and Γ. They were interpolated to 4×4×4 wavevectors, with the long-ranged forces of the Born charges. A mode's diffusivity sums its couplings to the others by the heat flux, and we gave that sum's delta function a Gaussian's standard deviation of 1.8 meV, which is four spacings of the lower half of the modes. The modes have Bose–Einstein statistics, and the structure is frozen at every temperature. Anharmonicity, the long free paths of sound waves, any electrons' heat and a film's interfaces are left out.", "known_error": "It usually reads low, and it failed its check on films. For about 55 bulk oxide glasses at room temperature, it gave a median 0.8 of the measured value, and 0.65 to 1.1 for eight in ten. About a quarter of those were measured as diffusivities, which we multiplied by our own heat capacities. For 19 oxide and nitride films the median was 0.8 too, but that range was 0.5 to 1.6, and it predicted the changes between one laboratory's films no better than assuming none. In–Zn and In–Ga–Zn oxides read 0.45 to 0.75, and no oxide of Hf or Zr could be checked. Other temperatures are nearly unchecked, and the cold values can be much lower still, as Si₃N₄'s was at 100 K.", "cautions": ["Some of these results are doubtful; see the notes after them."], "at_300_k_w_per_m_k": 1.14, "along_x_y_and_z_at_300_k_w_per_m_k": [1.13, 1.18, 1.12], "by_temperature_w_per_m_k": {"100 K": 0.423, "150 K": 0.676, "200 K": 0.875, "250 K": 1.03, "300 K": 1.14, "400 K": 1.3, "500 K": 1.4, "600 K": 1.47}, "notes_on_the_results": {"cautions": ["In this cell, halving or doubling the Gaussian changes the value at 100 K by 11%."]}}, "dielectric_response": {"method": "Perturbation theory in r²SCAN+rVV10 by our DFT code, on a shifted 2×2×2 mesh, with the ions' part from the harmonic modes at Γ. One soft mode can dominate that part in a cell.", "known_error": "These weren't themselves checked against measurements. In 356 oxide cells both constants were a median 2% above those of a method in VASP, whose static constant erred by about 25% against measured oxides. That one was 1.6 to 1.8 times too high for five of nine films with much La or Zr, and only 0.4 to 0.6 of the four highest measured constants, those of Nb₂O₅, SrTa₂O₆, LaLuO₃ and a bismuth borate.", "electronic_dielectric_constant": 4.23, "static_dielectric_constant": 11.3, "mean_born_charges_e": {"N": -2.48, "O": -2.18, "Si": 3.29, "Zr": 4.48}}, "run_times": ["r²SCAN+rVV10 relaxation, perturbation theory with a field and Allen–Feldman sums in our DFT code (99 atoms): 325 s on 16 vCPUs (AMD EPYC)."]}